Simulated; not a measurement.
{"formula": "RbCdSbBr6", "space_group": "P312", "property": "relaxed structure and formation energy", "method": {"name": "r²SCAN+rVV10", "program": "dft"}, "notes": ["A learned potential took the relaxation's first steps, and DFT finished it. No distortion of lower symmetry was looked for, except any that an order of spins or orbitals brings, so the crystal may be unstable against one.", "The values with spin–orbit coupling rest on a further run, with no atom moved. All the others leave it out.", "The hull is built from a list of measured and predicted phases of these elements, in the same method. Most of those were relaxed by a learned potential and then loosely by DFT, which in a few left the potential's cell as it was.", "The formation energy is relative to bcc Rb, hcp Cd, rhombohedral Sb and solid Br₂.", "Our list of phases has no other structure of this formula, so none was compared.", "The gap of a halide in r²SCAN+rVV10 is typically 25 to 35% too narrow, by our tests.", "With spin–orbit coupling a gap in r²SCAN+rVV10 is usually too narrow, so it needn't be nearer the real one than the gap without."], "values": {"formation_energy_eV_per_atom": -1.072, "energy_above_hull_meV_per_atom": 44, "cohesive_energy_eV_per_atom": 2.61, "band_gap_eV": 3.19, "gap_is_direct": true, "least_direct_gap_eV": 3.19, "density_g_per_cm3": 4.05, "volume_Å3_per_atom": 36.42, "magnetic_order": "none", "formation_energy_with_spin_orbit_eV_per_atom": -1.065, "band_gap_with_spin_orbit_eV": 2.91, "least_direct_gap_with_spin_orbit_eV": 2.91, "dimensions_of_bonding": 3, "is_polar": false, "nearest_neighbours_Å": {"Cd–Br": 2.78, "Sb–Br": 2.82, "Rb–Br": 3.36}, "neighbours": {"Rb": "6 Br at 3.36 Å [RbBr₆ octahedron]", "Cd": "6 Br at 2.78 Å [CdBr₆ octahedron, angles 84 to 98°]", "Sb": "6 Br at 2.82 Å [SbBr₆ octahedron, angles 83 to 98°]", "Br": "1 Cd at 2.78 Å, 1 Sb at 2.82 Å (Cd–Br–Sb 96°) and 1 Rb at 3.36 Å"}, "lowest_mixture_of_other_formulas": [{"formula": "Rb3Sb2Br9", "space_group": "P2_1/c", "share_of_atoms": 0.389, "formation_energy_eV_per_atom": -1.288, "structure_is_from": "the Materials Project"}, {"formula": "CdBr2", "space_group": "P6_3mc", "share_of_atoms": 0.333, "formation_energy_eV_per_atom": -1.048, "structure_is_from": "the Materials Project"}, {"formula": "RbSb2Br7", "space_group": "P-1", "share_of_atoms": 0.278, "formation_energy_eV_per_atom": -0.956, "structure_is_by_analogy": true}], "energy_above_that_mixture_meV_per_atom": 44}, "structure": {"cell": {"a": 7.223, "c": 7.255}, "sites": [["Rb", "1a", 0, 0, 0], ["Cd", "1d", "1/3", "2/3", 0.5], ["Sb", "1f", "2/3", "1/3", 0.5], ["Br", "6l", 0.0042, 0.3768, 0.2754]], "relaxed_in": "r²SCAN+rVV10", "before_relaxation": {"source": "a calculated one from the Alexandria database", "space_group": "P312", "cell": {"a": 7.345, "c": 7.657}, "sites": [["Rb", "1a", 0, 0, 0], ["Cd", "1d", "1/3", "2/3", 0.5], ["Sb", "1f", "2/3", "1/3", 0.5], ["Br", "6l", 0.0023, 0.3753, 0.2864]]}}, "notes_on_the_results": {"notes": ["Through its 6 Br, Cd shares edges with 3 Sb. Through its 6 Br, Sb shares edges with 3 Cd. That count leaves out Rb.", "No moments survive from a start with parallel spins.", "The band gap is direct, at a point near k = (0.67, −0.33, 0.22). Here k is in the reciprocal axes of the conventional cell."], "on_the_method": {"known_error": "On compounds with a large volume per atom in our tests, it missed measured formation enthalpies by 0.06 eV per atom and volumes by 1.7% on average. Its competing phases and elements may have used any of our builds. Put on one zero, their energies agreed within 0.13 meV per atom in nine of ten, but about one magnetic run in fifty ended in another state."}}, "run_times": {"relaxation_and_ground_state": ["The learned potential PET-MAD, first guess at the structure, which DFT may not use (9 atoms): 11 s on 4 vCPUs (AMD EPYC).", "r²SCAN+rVV10 single point, 2 runs (9 atoms): 5 s (3×3×3 k-mesh) and 11 s (48 k-points, spin-polarised) on 4 vCPUs (AMD EPYC).", "r²SCAN+rVV10 relaxation (9 atoms, 48 k-points, 7 steps): 26 s on 4 vCPUs (Intel Xeon).", "r²SCAN+rVV10 relaxation (9 atoms, 5×5×5 k-mesh, 2 steps): 7 s on 16 vCPUs (Intel Xeon).", "r²SCAN+rVV10 single point with band energies, 3 runs (9 atoms, 4×4×4 k-mesh): from 11 s (bands at 21 k-points) to 25 s (bands at 34 k-points) on 4 vCPUs, summing to 52 s.", "r²SCAN+rVV10+SOC single point with band energies, 2 runs (9 atoms, 3×3×3 k-mesh): 9 s (with a search for the band edges over many further k-points) and 11 s (bands at 11 k-points) on 16 vCPUs (Intel Xeon).", "Together these used 14 vCPU-minutes."]}}